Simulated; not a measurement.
{"formula": "Si2(CN2)N2", "space_group": "Aea2", "property": "relaxed structure and formation energy", "method": {"name": "r²SCAN", "program": "dft", "known_error": "On compounds other than oxides and halides in our tests, it missed measured formation enthalpies by 0.06 eV per atom and volumes by 1.6% on average."}, "notes": ["A learned potential took the relaxation's first steps, and DFT finished it. No distortion of lower symmetry was looked for, except any that an order of spins or orbitals brings, so the crystal may be unstable against one.", "The hull is built from a list of measured and predicted phases of these elements, in the same method. Most of those were relaxed by a learned potential and then loosely by DFT, which in a few left the potential's cell as it was.", "A label such as N1 counts that element's sites, in the structure's order.", "The formation energy is relative to diamond Si, graphite and N₂ molecules.", "Our list of phases has no other structure of this formula, so none was compared.", "The gap in r²SCAN is typically 20 to 30% too narrow, by our tests."], "caution": "Some of these results are doubtful; see the notes after them.", "values": {"formation_energy_eV_per_atom": -0.774, "energy_above_hull_meV_per_atom": 85, "cohesive_energy_eV_per_atom": 5.93, "band_gap_eV": 4.93, "gap_is_direct": false, "least_direct_gap_eV": 4.96, "density_g_per_cm3": 2.23, "volume_Å3_per_atom": 13.19, "magnetic_order": "none", "dimensions_of_bonding": 3, "is_polar": true, "nearest_neighbours_Å": {"C–N": 1.2, "Si–N": 1.69}, "neighbours": {"Si": "4 N (1 at 1.69, 1 at 1.72 and 2 at 1.73 Å) [SiN₄ tetrahedron]", "C": "2 N at 1.20 Å (177° apart)", "N1": "1 C at 1.20 Å and 1 Si at 1.69 Å (C–N–Si 168°)", "N2": "3 Si (1 at 1.72 and 2 at 1.73 Å)"}, "shortest_distances_of_other_pairs_Å": {"Si–Si": 2.95}, "lowest_mixture_of_other_formulas": [{"formula": "Si3N4", "space_group": "P6_3/m", "share_of_atoms": 0.667, "formation_energy_eV_per_atom": -1.283, "structure_is_from": "the Materials Project"}, {"formula": "N2", "space_group": "Pa-3", "share_of_atoms": 0.191, "formation_energy_eV_per_atom": -0.016, "structure_is_from": "the Materials Project"}, {"formula": "C", "share_of_atoms": 0.143}], "energy_above_that_mixture_meV_per_atom": 85}, "structure": {"cell": {"a": 5.469, "b": 13.925, "c": 4.85}, "sites": [["Si", "8b", 0.0971, 0.2023, 0], ["C", "4a", 0, 0, 0.0488], ["N", "8b", 0.0289, 0.0856, 0.0552], ["N", "8b", 0.1257, 0.2281, 0.6544]], "relaxed_in": "r²SCAN", "before_relaxation": {"source": "a calculated one from the Materials Project", "space_group": "Aea2", "cell": {"a": 5.473, "b": 13.927, "c": 4.85}, "sites": [["Si", "8b", 0.0974, 0.2024, 0], ["C", "4a", 0, 0, 0.0483], ["N", "8b", 0.0309, 0.0856, 0.0542], ["N", "8b", 0.126, 0.2285, 0.6546]]}}, "notes_on_the_results": {"notes": ["In a separate calculation of its elastic constants at 0 K, a strain lowered the structure's energy, so it came out mechanically unstable. These values are for it undistorted.", "The relaxed crystal is itself among the listed phases, one from the Materials Project, and the Materials Project or the COD lists a sample in its space group.", "No moments survive from a start with parallel spins.", "The band gap is indirect, from a point near k = (0.3, 1, 0) to a point near k = (0.13, 0, 0). The least direct gap lies at Γ. Here k is in the reciprocal axes of the conventional cell."]}, "run_times": {"relaxation_and_ground_state": ["r²SCAN single point, 2 runs (14 atoms): 8 s (200 k-points) and 17 s (75 k-points, spin-polarised) on 4 vCPUs (AMD EPYC).", "r²SCAN relaxation (14 atoms, 75 k-points, 5 steps): 17 s on 4 vCPUs (AMD EPYC).", "r²SCAN single point with band energies (14 atoms, 75 k-points, bands at 82 k-points): 6 s on 16 vCPUs (AMD EPYC).", "r²SCAN single point with band energies (14 atoms, 75 k-points, bands at 20 k-points): 9 s on 4 vCPUs (AMD EPYC).", "Together these used 5.0 vCPU-minutes."]}}